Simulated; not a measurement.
{"formula": "Cu3Ir4O12", "space_group": "Im-3", "property": "relaxed structure and formation energy", "method": {"name": "r²SCAN", "program": "our DFT code", "known_error": "On oxides and halides in our tests, it missed measured formation enthalpies by 0.07 eV per atom and volumes by 1% on average. Its competing phases and elements may have used any of our builds. Put on one zero, their energies agreed within 0.13 meV per atom in nine of ten, but about one magnetic run in fifty ended in another state."}, "notes": ["A learned potential took the relaxation's first steps, and DFT finished it. No distortion of lower symmetry was looked for, except any that an order of spins or orbitals brings, so the crystal may be unstable against one.", "The values with spin–orbit coupling rest on a further run, with no atom moved and the spins started along c. All the others leave it out. In our tests on six compounds, our DFT code and VASP differed by 0.01 eV per atom on average in the coupling's effect on the formation energy.", "The hull is built from a list of measured and predicted phases of these elements, in the same method. Most of those were relaxed by a learned potential and then loosely by DFT, which in a few left the potential's cell as it was.", "In our tests the cohesive energies of 22 transition metals missed by 0.4 eV per atom on average, and a compound carries its elements' errors in proportion.", "The states at the Fermi level are averaged over about 0.1 eV.", "The formation energy is relative to fcc Cu, fcc Ir and O₂ molecules.", "Our list of phases has no other structure of this formula, so none was compared.", "r²SCAN binds monovalent Cu in oxides too weakly against divalent Cu and the metal, by about 0.1 eV for each Cu atom in our test against measurement. So it makes Cu₂O unstable against CuO and Cu, though the real one is stable.", "Without a U, r²SCAN can turn an insulating oxide or halide with moments into a metal.", "The magnetic orders were compared without spin–orbit coupling, which is strong on Ir, and can change which is lowest.", "r²SCAN can give a metal moments that are too large, or that the real one lacks, and can choose the wrong order."], "caution": "Some of these results are doubtful; see the notes after them.", "values": {"formation_energy_eV_per_atom": -0.788, "energy_above_hull_meV_per_atom": 72, "cohesive_energy_eV_per_atom": 4.7, "band_gap_eV": 0.0, "states_at_fermi_level_per_eV_per_atom": 0.69, "unenhanced_sommerfeld_coefficient_mJ_per_K2_per_mol_of_atoms": 1.62, "density_g_per_cm3": 9.55, "volume_Å3_per_atom": 10.54, "magnetic_order": "ferromagnetic", "kind_of_order_is_decided_in_this_method": false, "net_moment_μB_per_formula_unit": 5.16, "formation_energy_with_spin_orbit_eV_per_atom": -0.816, "band_gap_with_spin_orbit_eV": 0.0, "states_at_fermi_level_with_spin_orbit_per_eV_per_atom": 0.7, "dimensions_of_bonding": 3, "is_polar": false, "nearest_neighbours_Å": {"Cu–O": 1.88, "Ir–O": 1.98}, "neighbours": {"Cu": "4 O at 1.88 Å [CuO₄ square]", "Ir": "6 O at 1.98 Å [IrO₆ octahedron]", "O": "1 Cu at 1.88 Å and 2 Ir at 1.98 Å"}, "shortest_distances_of_other_pairs_Å": {"Cu–Ir": 3.19, "Cu–Cu": 3.69, "Ir–Ir": 3.69}, "lowest_mixture_of_other_formulas": [{"formula": "CuIr2O6", "space_group": "P4_2/mnm", "share_of_atoms": 0.474, "formation_energy_eV_per_atom": -0.84, "structure_is_by_analogy": true}, {"formula": "IrO2", "space_group": "P4_2/mnm", "share_of_atoms": 0.316, "formation_energy_eV_per_atom": -0.949, "structure_is_from": "the Materials Project"}, {"formula": "CuO", "space_group": "C2/c", "share_of_atoms": 0.21, "formation_energy_eV_per_atom": -0.771, "structure_is_from": "the Materials Project"}], "energy_above_that_mixture_meV_per_atom": 72}, "structure": {"cell": {"a": 7.371}, "sites": [["Cu", "6b", 0, 0.5, 0.5], ["Ir", "8c", 0.25, 0.25, 0.25], ["O", "24g", 0, 0.1772, 0.3165]], "relaxed_in": "r²SCAN", "before_relaxation": {"source": "a calculated one from the Alexandria database", "space_group": "Im-3", "cell": {"a": 7.454}, "sites": [["Cu", "6b", 0, 0.5, 0.5], ["Ir", "8c", 0.25, 0.25, 0.25], ["O", "24g", 0, 0.1764, 0.3144]]}}, "notes_on_the_results": {"notes": ["Through its 4 O, Cu shares corners with 8 Ir. Through its 6 O, Ir shares corners with 6 Cu and 6 Ir (Ir–O–Ir 137°).", "The magnetic order is undecided, since the lowest states are too close to rank with confidence."]}, "run_times": {"relaxation_and_ground_state": ["The learned potential PET-MAD, first guess at the structure, which DFT may not use (19 atoms): 17 s on 4 vCPUs (AMD EPYC).", "Our DFT code, r²SCAN single point, 5 runs (19 atoms): from 7 s (4×4×4 k-mesh, spin-polarised) to 35 s (6×6×6 k-mesh, spin-polarised, light settings) on 4 vCPUs, summing to 90 s.", "Our DFT code, r²SCAN single point, 8 runs (spin-polarised): from 8 s (19 atoms, 6×6×6 k-mesh, light settings) to 41 s (38 atoms, 108 k-points, light settings) on 16 vCPUs (AMD EPYC), summing to 2.4 min.", "Our DFT code, r²SCAN single point, 2 runs (spin-polarised): 4 s (19 atoms, 8×8×8 k-mesh) and 5 s (38 atoms, 256 k-points) on one H100 GPU.", "Our DFT code, r²SCAN relaxation (19 atoms, 6×6×6 k-mesh, spin-polarised, 5 steps): 22 s on 4 vCPUs (AMD EPYC 9R45).", "Our DFT code, r²SCAN relaxation, 7 runs (spin-polarised): from 10 s (19 atoms, 6×6×6 k-mesh, 5 steps) to 3.3 min (38 atoms, 256 k-points, 8 steps) on 16 vCPUs, summing to 5.8 min.", "Our DFT code, r²SCAN relaxation, 2 runs (19 atoms, spin-polarised): 4 s (192 k-points, 6 steps) and 4 s (8×8×8 k-mesh, 4 steps) on one H100 GPU.", "Our DFT code, r²SCAN single point, 4 runs (19 atoms, 6×6×6 k-mesh, spin-polarised, light settings): 24 s to 3.8 min each on 16 vCPUs (AMD EPYC), summing to 7.9 min.", "Our DFT code, r²SCAN single point with band energies, 2 runs (19 atoms, 8×8×8 k-mesh, spin-polarised): 41 s (bands at 13 k-points) and 70 s (bands at 90 k-points) on 4 vCPUs (Intel Xeon 6975P-C).", "Our DFT code, r²SCAN single point with density of states (19 atoms, 5×5×5 k-mesh, 10×10×10 k-mesh for the density of states, spin-polarised): 13 s on 16 vCPUs (AMD EPYC).", "Our DFT code, r²SCAN+SOC single point with density of states (19 atoms, 5×5×5 k-mesh, 10×10×10 k-mesh for the density of states): 13 min on 4 vCPUs (AMD EPYC 9R45).", "Together these used 5.5 vCPU-hours and 17 s of an H100."]}}